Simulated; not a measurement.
{"formula": "ZnIn2S4", "space_group": "Fd-3m", "property": "point defect", "of": {"defect": "In vacancy"}, "method": {"name": "HSE06 supercell at one k-point, with the atoms held where r²SCAN left them after a search in PBEsol, and corrected for its size", "program": "VASP 6.6.1, with our DFT code for the band gap and the permittivities, and pydefect 0.10.1 for the correction"}, "notes": ["At a charge of −1 or above, the vacancy's holes can bond the anions around it in many ways. So further starting structures brought those anions together, or moved one towards the empty site. The most promising new structures, if any, were also relaxed in r²SCAN, and count where it finds them clearly lower. A still lower one isn't ruled out.", "The remaining notes are on the crystal's structure and ground state.", "The gap in r²SCAN is typically 20 to 30% too narrow, by our tests."], "caution": "Some of these results are doubtful; see the notes after them.", "structure": {"origin_choice": 2, "cell": {"a": 10.641}, "sites": [["Zn", "8a", 0.125, 0.125, 0.125], ["In", "16d", 0.5, 0.5, 0.5], ["S", "32e", 0.254, 0.254, 0.254]], "relaxed_in": "r²SCAN", "starting_structure": "a calculated one from the Materials Project"}, "values": {"host_band_gap_eV": 2.36, "stable_charges": [3, 1, -1, -3], "further_charges_may_be_stable": true, "transition_levels": [{"charges": "+3/+1", "above_valence_band_eV": 0.61, "below_conduction_band_eV": 1.75}, {"charges": "+1/-1", "above_valence_band_eV": 1.36, "below_conduction_band_eV": 1.0}, {"charges": "-1/-3", "above_valence_band_eV": 1.66, "below_conduction_band_eV": 0.7}]}, "ground_state": {"method": "r²SCAN", "program": "our DFT code", "energy_above_hull_meV_per_atom": 0, "magnetic_order": "none"}, "notes_on_the_results": {"notes": ["Charges from +3 to −3 were calculated, in a supercell of 56 atoms whose images lie 10.6 Å apart. There, at one mean-value k-point, away from Γ, VASP relaxed 44 defect structures with PBEsol, and then, with r²SCAN, the best at each charge that the defect held. A relaxation stops, often at its first step in the second functional, once it is predicted to gain under 4 meV more in the first or 8 meV in the second, and that gain is counted. One that runs out of steps may have up to 50 meV left. The size correction (after Kumagai and Oba) uses a static permittivity of 13.0.", "VASP then ran HSE06 on eight of the defect's structures and on the perfect cell, with the atoms held. Those are the states that were stable in r²SCAN or might become so, and the hybrid hasn't tested any other charge. The valence-band top is the perfect cell's highest level, moved by r²SCAN's step from its k-point to the true top, and the gap of 2.4 eV is HSE06's by our DFT code.", "As the Fermi level rises through the gap, the defect's charge goes from +3 to +1, then −1, then −3. (+3/+1) lies 0.61 eV above the valence-band top and 1.75 eV below the conduction-band bottom. It takes more than one electron at once, but there the charge +2 lies 0.04 eV higher, so near that a negative U isn't shown. (+1/−1) lies 1.36 eV above the valence-band top and 1.00 eV below the conduction-band bottom. It takes more than one electron at once (negative U), and there the charge 0 lies 0.69 eV higher. (−1/−3) lies 1.66 eV above the valence-band top and 0.70 eV below the conduction-band bottom. It takes more than one electron at once (negative U), and there the charge −2 lies 0.52 eV higher.", "Counting from the valence-band top, the study from r²SCAN's energies, in the same gap, has (+3/+2) at 0.49 eV; (+2/+1) at 0.67 eV; (+1/−1) at 1.27 eV; (−1/−3) at 1.54 eV.", "At a charge of −3, its 6 nearest S (at first 2.62 Å away) move by under 0.05 Å on average. At a charge of −1, its 6 nearest S (at first 2.62 Å away) move by up to 0.4 Å inwards, and two S have formed a bond of 2.09 Å. At a charge of +1, one S atom nearby moves 2.2 Å, into the empty site, and then has 2 S at 2.05 to 2.15 Å. At a charge of +3, one S atom nearby moves 3.0 Å, into the empty site, and then has 3 S at 2.08 to 2.19 Å.", "At a charge of +3 it has in effect become S on In's site beside a vacancy of S. No barrier to that change was calculated, so a plain vacancy may persist, with other levels. Only the nearest neighbours are listed, so longer bonds may be left out.", "The study in r²SCAN has these doubts, which the hybrid hasn't tested. With the Fermi level at the valence-band top, Zn on In's site and a distant vacancy of Zn together cost 2.6 eV less, so there this vacancy may turn into such a pair."], "on_the_method": {"known_error": "This sort of defect wasn't checked systematically, but donors' levels deeper than 0.1 eV were 0.3 eV from measured ones on average, and anion vacancies' 0.5 eV."}}, "run_times": {"this_property": ["Our DFT code, r²SCAN single point (14 atoms, 3×3×3 k-mesh): 7 s on 4 vCPUs (Intel Xeon).", "Our DFT code, HSE06 single point with band energies (14 atoms, 3×3×3 k-mesh, bands at 1 k-point): 37 s on 16 vCPUs (Intel Xeon).", "Our DFT code, r²SCAN single point with band energies (14 atoms, 4×4×4 k-mesh, bands at 4 k-points): 8 s on 4 vCPUs (Intel Xeon).", "Our DFT code, r²SCAN DFPT Γ-point phonons, permittivity and Born charges with their ground state (14 atoms, 4×4×4 k-mesh, further k-points of its own for the field's response): 37 s on 16 vCPUs (AMD EPYC).", "pydefect, finite-size charge corrections, 58 runs: 2 to 4 s each on 4 vCPUs, summing to 2.4 min.", "Its runs, timed or not, include those on the perfect crystal, and the semilocal search for the defect's structures."]}}